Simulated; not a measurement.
{"formula": "Ba2CaAg2CuF14", "space_group": "C2/c", "property": "effective masses", "method": {"name": "r²SCAN without spin–orbit coupling or phonons, as the bare bands' conductivity masses, averaged over each edge's carriers at 300 K", "program": "The DFT code and BoltzTraP2 26.3.1"}, "notes": ["A carrier's mass is the harmonic mean over directions.", "The distance to the next band is the least at one k-point, among the states within 0.1 eV of the edge.", "The masses are averaged over magnetic domains.", "The moments are held in their order, which a real crystal may have lost at 300 K. Another order, even of nearly the same energy, can halve or double a heavy mass.", "Values are capped at 50 mₑ. A heavier mass is only rough, and the interpolation's noise can make it far too light.", "The remaining notes are on the crystal's structure and ground state.", "r²SCAN can choose the wrong magnetic order, or give one to a crystal that really has none."], "caution": "Some of these results are doubtful; see the notes after them.", "structure": {"cell": {"a": 13.713, "b": 5.441, "c": 15.078, "beta": 90.8}, "sites": [["Ag", "8f", 0.1154, 0.4772, 0.3766], ["Ba", "8f", 0.1956, 0.4395, 0.1224], ["Ca", "4e", 0, 0.9274, 0.25], ["Cu", "4a", 0, 0, 0], ["F", "8f", 0.0223, 0.4201, 0.6635], ["F", "8f", 0.0441, 0.0782, 0.1151], ["F", "8f", 0.0786, 0.2894, 0.4949], ["F", "8f", 0.1166, 0.1977, 0.958], ["F", "8f", 0.1314, 0.1858, 0.2835], ["F", "8f", 0.1641, 0.2907, 0.7746], ["F", "8f", 0.2433, 0.0689, 0.5811]], "relaxed_in": "r²SCAN", "starting_structure": "a calculated one from the Materials Project"}, "values": {"electron_mass_mₑ": 44, "electron_masses_by_direction_mₑ": {"along b": 18, "at 21° from [10−1]": "over 50", "at 21° from the normal to the bc plane": "over 50"}, "electron_density_of_states_mass_mₑ": 15, "effective_density_of_conduction_states_at_300_K_per_cm3": 1.4e+21, "distance_to_the_next_conduction_band_of_its_spin_eV": 0.0, "hole_mass_mₑ": "over 50", "hole_masses_by_direction_mₑ": {"along a": "over 50", "along b": "over 50", "along c": "over 50"}, "hole_density_of_states_mass_mₑ": 19, "effective_density_of_valence_states_at_300_K_per_cm3": 2.1e+21, "distance_to_the_next_valence_band_of_its_spin_eV": 0.0}, "ground_state": {"method": "r²SCAN", "program": "dft", "energy_above_hull_meV_per_atom": 42, "magnetic_order": "antiferromagnetic"}, "notes_on_the_results": {"notes": ["Electrons: 17.5 mₑ along b, 150 at 21° from [10−1] and 250 at 21° from the normal to the bc plane, with a harmonic mean of 44.3. Their density-of-states mass, with all bands and valleys, is 14.6 mₑ. At the edge's own wavevector, the next band of its spin lies 0.03 eV higher. Among the states within 0.1 eV of the edge, that vertical distance falls to zero.", "Holes: 76 mₑ along a, 280 along b and 430 along c, with a harmonic mean of 160. Their density-of-states mass, with all bands and valleys, is 18.9 mₑ. At the edge's own wavevector, the next band of its spin lies 0.01 eV lower. Among the states within 0.1 eV of the edge, that vertical distance falls to zero.", "The gap of these bands, 0.26 eV, is well under HSE06's, 0.90, but HSE06 can overstate the gaps of such compounds, so either may be the nearer.", "The real crystal may be a metal, without these band edges.", "The magnetic cell is twice as large as the crystal's primitive cell. That folds the bands, so the next band can be the same one, brought from another wavevector.", "A check of the slopes at some points suggests that the interpolation makes the electrons about 13% too heavy.", "The remaining notes are on the crystal's structure and ground state.", "The crystal's relaxation began in space group Cc with 40 atoms in the primitive cell, and ended within 0.03 Å of the higher symmetry of space group C2/c.", "Without a U, the gap in r²SCAN of a compound with moments on an open d shell can be several times too narrow."], "on_the_method": {"known_error": "We have no test on magnets or on bands as narrow as its electrons' and holes', whose masses depend strongly on the functional, and whose real carriers often hop as small polarons."}}, "run_times": {"this_property": ["r²SCAN single point with band energies, 8 runs (80 atoms, 96 k-points, spin-polarised): from 7.9 min (bands at 31 k-points) to 17 min (bands at 108 k-points) on 16 vCPUs (AMD EPYC), summing to 1.8 h.", "BoltzTraP2, band interpolation and Boltzmann transport (80 atoms, 12 bands, 45 irreducible k-points): 3 s on 4 vCPUs (AMD EPYC).", "Together these used 28 vCPU-hours."]}}